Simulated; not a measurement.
{"formula": "BaSr4Ga2", "space_group": "Cmmm", "property": "magnetic ground state among collinear orders", "method": {"name": "r²SCAN", "program": "dft", "known_error": "On metals with no moment on V to Ni or in an f shell in our tests, it told rightly whether a magnet has a net moment or is an antiferromagnet in 4 of 7, gave moments to 7 of 18 that have no magnetic order, and made weak magnets' moments several times too large. Its competing phases and elements may have used any of our builds. Put on one zero, their energies agreed within 0.13 meV per atom in nine of ten, but about one magnetic run in fifty ended in another state."}, "notes": ["The moments are spins alone, and a site's is that within a sphere whose radius is about 0.4 of its atom's shortest bond.", "A label such as Sr1 counts that element's sites, in the structure's order."], "caution": "Some of these results are doubtful; see the notes after them.", "values": {"magnetic_order": "antiferromagnetic", "kind_of_order_is_decided_in_this_method": true, "net_moment_μB_per_formula_unit": 0.0, "site_moments_μB": {"Ba": [0.21, -0.21], "Sr1": [0.03, -0.03], "Ga": [0.05, -0.05]}, "list_of_orders": [{"order": "the ground state's order (spins opposed in none of the Ba–Ba pairs at 5.42 Å, none at 5.46 Å and all at 10.32 Å)", "energy_meV_per_magnetic_atom": -52}, {"order": "spins opposed in all of the Ba–Ba pairs at 5.42 Å, none at 5.46 Å and all at 10.32 Å", "energy_meV_per_magnetic_atom": -48}, {"order": "spins opposed in none of the Ba–Ba pairs at 5.42 Å, all at 5.46 Å and half at 10.32 Å", "energy_meV_per_magnetic_atom": -25}, {"order": "parallel spins", "energy_meV_per_magnetic_atom": 0}]}, "structure": {"cell": {"a": 5.463, "b": 19.607, "c": 5.497}, "sites": [["Ba", "2a", 0, 0, 0], ["Sr", "4i", 0, 0.3378, 0], ["Sr", "4j", 0, 0.1599, 0.5], ["Ga", "4j", 0, 0.4382, 0.5]], "relaxed_in": "r²SCAN", "starting_structure": "a calculated one from the Alexandria database"}, "ground_state": {"method": "r²SCAN", "program": "dft", "energy_above_hull_meV_per_atom": 98}, "notes_on_the_results": {"notes": ["By their coarse meshes of k-points, the list's energies can be several meV off.", "Spins are parallel out to 7.75 Å, and opposed in all of the Ba–Ba pairs at 10.18 Å and in none at 10.93 Å. The spins form alternating (010) layers, 9.8 Å apart. DFT often gives a metal weak moments that the real one lacks, so this one's may not be real.", "This is the lowest state found from seven collinear starts. The list's distances and energies, per Ba, are from rougher runs with fewer k-points, on the structure relaxed from parallel spins. With the two compared states relaxed and with the full k-points, this state lies 48 meV per Ba below parallel spins. The list leaves out further states, from +20 up."]}}